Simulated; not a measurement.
{"material": "amorphous SiO₂/largely crystalline HfO₂ with an oxide layer of 75% Dy and 25% Al", "family": "dipole layers between amorphous silica and largely crystalline hafnia", "design": {"dopant": "Dy", "codopant": "Al", "share": 25}, "added_cations_1e14_per_cm2": {"Al": 1.81, "Dy": 5.44}, "method": "Learned potentials made this structure. NEP89 quenched the two films, and PET-MAD relaxed them, and then, with every mass set to 25 u, melted the middle of the stack at 5000 K, held it at 3200 K for 4.5 ps, cooled it to 1400 K in 9 ps and then to 100 K, and relaxed it. r²SCAN in our DFT code at 500 eV (PAW, Γ point, dipole correction) then relaxed it for up to 12 steps, towards 0.12 eV/Å. Atoms tagged 0 stayed where the potentials put them, and those tagged 2 moved as one body. The undoped stacks' and crystalline oxides' values were calculated beforehand in our DFT code, with the same PAW files. A threshold shift is the vacuum step of a blank, which is the same stack with a layer of HfO₂, less this stack's. The learned potential is poor for open 4f shells, so it melted Y in place of Dy, and only the DFT relaxation tells the two apart. There Dy is trivalent, with its 4f electrons held in the core, so their levels are left out of the gap.", "check_against_measurements": "This method missed its check: for six elements, differences between mean shifts were 0.32 V off, where 0.25 was allowed and predicting no change gives 0.44. That supports a large change's direction, and not its size. The other quantities are unchecked. Measured with Al alone, in other stacks: +40 mV for each 10¹⁴/cm² (Suarez-Segovia et al., IEEE Electron Device Letters), and +0.12 V for 0.56 nm of its oxide (Zheng et al., IEEE Transactions on Electron Devices, 2022). Measured with Dy alone, in other stacks: about −0.25 V from a 1 nm cap, of which an unknown share reached the interface (Van Elshocht et al., Journal of Vacuum Science and Technology B 27, 209, 2009).", "limits": "There is no silicon channel, gate metal or fixed charge, and the layer was put at the interface by hand. The potentials have no explicit long-range electrostatics. PET-MAD's energies favour large dipoles more than r²SCAN's do, so it probably exaggerates differences between layers. The slab's free faces can set its gap. The melt's height is fixed by an assumed volume for each oxide, which the added thickness mostly repeats.", "note": "This is one small glass. Its step scatters from glass to glass by 0.6 to 1.2 V, depending on the layer, so only the mean of many is a prediction. A state's shares are as our DFT code divides it among the atoms, and another division would give other shares.", "caution": "Some of these results are doubtful; see the notes after them.", "zero_of_the_shifts": "The blank only adds HfO₂ to HfO₂, which should shift nothing, yet its vacuum step lies 0.26 ± 0.05 V from that of the stack with no layer, for an unknown cause. So the zero of these shifts is unsure by about that much, and those from the blank were mostly more negative than the measured ones.", "threshold_shift_of_all_cells_V": {"mean": -0.287, "standard_error": 0.082, "cells": 128, "mean_from_the_stack_with_no_layer": -0.023}, "r2SCAN": {"vacuum_step_hafnia_less_silica_eV": -2.455, "slab_gap_eV": 3.606, "highest_filled_state_shares": {"O": 0.95, "Si": 0.03, "Hf": 0.0, "Dy": 0.01, "Al": 0.0}, "lowest_empty_state_shares": {"O": 0.39, "Si": 0.0, "Hf": 0.61, "Dy": 0.0, "Al": 0.0}, "threshold_shift_V": 0.863, "largest_force_left_eV_per_angstrom": 0.047, "dopants": {"Al": {"effective_coordination_number": 3.88, "oxygen_bond_angstrom": 1.758, "share_of_its_oxygens_on_Si": 0.38, "share_of_its_oxygens_on_Hf": 0.5}, "Dy": {"effective_coordination_number": 4.99, "oxygen_bond_angstrom": 2.26, "share_of_its_oxygens_on_Si": 0.54, "share_of_its_oxygens_on_Hf": 0.46}}, "Si_O_Si_bridges": 41, "oxygens_on_one_Si": 15, "O_O_bonds": 0}, "structure_from_the_learned_potentials": {"cell_angstrom": [10.5, 10.5, 29.0], "elements": "O O O Si O Si O Si O O O Si Si O Si O Si O O Si O O O Si Si O O O Si Si O Si O Si O Si O Si O Si O O Si O Si O O O O Si O O O O O O O O O O Si O Si O Si O O O O O Si O O O O O Hf O Hf Hf Hf Hf O O O O Hf O O Hf O O Hf O O Hf O O Hf O O O Hf O O O O Hf O Hf Hf O O O Hf O Hf O Hf O Hf O O Hf O O O O O O O O O O Hf Hf O Hf O Hf O O Hf O O Dy O Dy Dy O O Dy Al Dy O O O O O Al Dy O O O", "tags": "00010110010111000001011011011100011010101001101101001010110000110101000111112111221121212222221222112111212122122211121211122221211211212212211211111111111111111111", "positions_angstrom": [[5.747, 2.725, 7.757], [1.735, 3.892, 5.788], [0.318, 4.396, 7.935], [6.572, 2.702, 9.187], [6.294, 5.914, 7.617], [4.987, 3.631, 11.777], [1.273, 3.985, 10.483], [0.259, 4.372, 6.308], [9.318, 0.576, 5.527], [3.739, 5.685, 17.475], [5.131, 6.697, 5.521], [6.419, 6.327, 11.547], [0.457, 4.992, 9.502], [2.98, 9.409, 13.441], [8.843, 1.992, 6.187], [10.344, 5.91, 5.904], [7.461, 5.685, 8.719], [9.013, 8.357, 6.167], [1.593, 8.544, 7.891], [6.805, 10.29, 10.402], [6.5, 4.325, 5.566], [5.765, 9.178, 9.719], [10.251, 9.813, 12.397], [5.953, 2.95, 6.168], [1.55, 7.998, 9.396], [5.871, 7.491, 12.518], [3.918, 0.04, 8.754], [9.579, 5.252, 10.387], [9.353, 5.439, 12.038], [4.29, 8.978, 9.092], [9.634, 3.344, 5.697], [9.035, 6.769, 6.369], [1.346, 0.962, 8.559], [2.022, 3.93, 11.96], [5.382, 3.211, 13.303], [6.416, 5.857, 5.988], [0.37, 8.717, 10.216], [2.049, 9.017, 6.408], [7.068, 1.138, 9.431], [10.226, 0.905, 8.59], [6.969, 6.515, 10.034], [4.352, 7.884, 7.86], [3.193, 3.701, 6.516], [1.291, 6.402, 9.406], [4.158, 7.003, 16.388], [0.735, 9.336, 5.551], [3.044, 8.368, 10.032], [2.698, 7.106, 15.614], [9.304, 1.963, 7.756], [4.8, 2.579, 14.709], [8.743, 6.346, 7.941], [9.842, 10.011, 7.863], [2.109, 5.367, 12.684], [4.4, 3.028, 5.603], [8.226, 9.464, 10.589], [3.531, 5.275, 6.997], [5.744, 2.92, 10.549], [1.437, 2.732, 12.972], [7.236, 1.981, 5.852], [2.794, 10.474, 6.516], [9.833, 9.723, 6.263], [7.792, 6.409, 5.413], [9.805, 9.796, 10.865], [5.806, 3.075, 15.888], [3.943, 6.858, 6.624], [9.936, 0.781, 10.167], [7.516, 4.09, 9.036], [7.733, 5.764, 12.398], [2.828, 7.73, 5.81], [3.059, 2.506, 7.639], [2.815, 0.906, 7.868], [6.201, 0.133, 11.845], [9.401, 8.215, 19.906], [9.841, 0.562, 18.815], [3.248, 3.007, 15.111], [8.591, 2.495, 17.354], [0.548, 5.682, 23.156], [3.94, 3.132, 17.905], [9.262, 4.627, 17.063], [0.65, 1.953, 19.577], [2.299, 8.346, 22.052], [7.547, 5.682, 23.156], [0.648, 8.297, 17.769], [0.317, 8.02, 14.871], [7.548, 6.935, 21.573], [0.619, 5.77, 17.099], [9.297, 8.346, 22.055], [10.336, 1.24, 14.502], [7.546, 4.211, 21.769], [5.794, 3.095, 22.058], [0.546, 9.461, 21.769], [9.296, 4.534, 23.584], [7.549, 0.43, 23.162], [7.545, 1.684, 21.581], [7.354, 8.822, 14.361], [0.547, 0.429, 23.163], [5.802, 9.783, 23.584], [2.297, 4.532, 23.586], [3.964, 1.819, 19.377], [2.37, 2.944, 20.032], [7.55, 9.463, 21.765], [5.705, 8.114, 19.802], [7.388, 6.404, 19.369], [9.313, 2.884, 19.978], [5.792, 1.727, 23.535], [7.35, 4.754, 18.002], [2.295, 6.975, 23.524], [0.528, 6.811, 19.397], [5.797, 6.978, 23.526], [4.046, 5.682, 23.154], [5.716, 9.064, 18.023], [4.044, 4.209, 21.766], [9.295, 9.781, 23.587], [9.299, 1.725, 23.535], [10.247, 1.457, 16.534], [8.494, 5.688, 15.716], [5.468, 4.41, 17.327], [2.294, 1.722, 23.537], [8.996, 9.306, 18.221], [5.794, 4.537, 23.58], [2.36, 9.635, 18.137], [5.93, 2.476, 19.666], [0.828, 2.76, 17.783], [2.295, 3.092, 22.061], [0.547, 6.934, 21.571], [4.047, 6.935, 21.571], [2.3, 9.78, 23.582], [9.26, 10.153, 16.432], [9.3, 6.976, 23.528], [7.257, 10.43, 18.558], [2.085, 5.625, 19.565], [0.547, 1.682, 21.579], [5.232, 8.297, 16.11], [5.517, 5.555, 19.355], [9.295, 3.094, 22.06], [3.769, 6.621, 19.489], [4.044, 1.683, 21.579], [5.8, 8.346, 22.052], [9.346, 5.716, 19.032], [4.049, 0.43, 23.162], [4.052, 9.462, 21.768], [2.144, 0.532, 19.459], [7.798, 1.863, 19.134], [0.547, 4.209, 21.769], [2.243, 8.227, 19.894], [1.591, 7.47, 13.093], [10.478, 3.487, 15.597], [5.342, 9.538, 13.423], [9.34, 9.529, 14.288], [5.256, 5.21, 11.592], [3.449, 3.273, 11.565], [2.359, 0.771, 14.285], [1.002, 7.288, 16.26], [2.194, 4.092, 16.729], [4.336, 0.058, 18.284], [9.587, 4.06, 12.846], [3.757, 8.016, 17.897], [1.642, 0.27, 16.562], [7.505, 7.843, 17.919], [10.443, 2.978, 13.869], [7.024, 6.72, 14.53], [10.145, 6.732, 12.534], [4.614, 0.962, 14.491], [5.308, 5.874, 15.781]]}, "structure_after_r2SCAN": {"cell_angstrom": [10.5, 10.5, 29.0], "elements": "O O O Si O Si O Si O O O Si Si O Si O Si O O Si O O O Si Si O O O Si Si O Si O Si O Si O Si O Si O O Si O Si O O O O Si O O O O O O O O O O Si O Si O Si O O O O O Si O O O O O Hf O Hf Hf Hf Hf O O O O Hf O O Hf O O Hf O O Hf O O Hf O O O Hf O O O O Hf O Hf Hf O O O Hf O Hf O Hf O Hf O O Hf O O O O O O O O O O Hf Hf O Hf O Hf O O Hf O O Dy O Dy Dy O O Dy Al Dy O O O O O Al Dy O O O", "tags": "00010110010111000001011011011100011010101001101101001010110000110101000111112111221121212222221222112111212122122211121211122221211211212212211211111111111111111111", "positions_angstrom": [[5.747, 2.725, 7.757], [1.735, 3.892, 5.788], [0.318, 4.396, 7.935], [6.577, 2.704, 9.17], [6.294, 5.914, 7.617], [4.92, 3.701, 11.642], [1.175, 3.986, 10.394], [0.259, 4.372, 6.308], [9.318, 0.576, 5.527], [3.59, 5.813, 17.142], [5.131, 6.697, 5.521], [6.29, 6.402, 11.422], [0.416, 5.042, 9.445], [2.903, 9.512, 13.234], [8.843, 1.992, 6.187], [10.344, 5.91, 5.904], [7.461, 5.685, 8.719], [9.013, 8.357, 6.167], [1.593, 8.544, 7.891], [6.839, 10.32, 10.4], [6.5, 4.325, 5.566], [5.814, 9.212, 9.681], [10.516, 9.822, 12.297], [5.953, 2.95, 6.168], [1.605, 7.973, 9.367], [5.717, 7.562, 12.375], [3.918, 0.04, 8.754], [9.522, 5.405, 10.259], [9.206, 5.605, 11.889], [4.326, 8.988, 9.076], [9.634, 3.344, 5.697], [9.035, 6.769, 6.369], [1.346, 0.962, 8.559], [1.93, 4.036, 11.848], [5.404, 3.302, 13.141], [6.416, 5.857, 5.988], [0.397, 8.656, 10.186], [2.049, 9.017, 6.408], [7.126, 1.158, 9.431], [10.226, 0.905, 8.59], [6.94, 6.595, 9.96], [4.352, 7.884, 7.86], [3.193, 3.701, 6.516], [1.348, 6.388, 9.37], [4.017, 7.087, 16.008], [0.735, 9.336, 5.551], [3.078, 8.369, 10.023], [2.556, 7.147, 15.241], [9.304, 1.963, 7.756], [4.739, 2.659, 14.495], [8.743, 6.346, 7.941], [9.842, 10.011, 7.863], [1.92, 5.501, 12.508], [4.4, 3.028, 5.603], [8.272, 9.499, 10.692], [3.531, 5.275, 6.997], [5.662, 2.908, 10.468], [1.303, 2.816, 12.797], [7.236, 1.981, 5.852], [2.794, 10.474, 6.516], [9.833, 9.723, 6.263], [7.792, 6.409, 5.413], [9.883, 9.785, 10.823], [5.722, 3.119, 15.712], [3.943, 6.858, 6.624], [9.961, 0.778, 10.165], [7.516, 4.09, 9.036], [7.581, 5.844, 12.294], [2.828, 7.73, 5.81], [3.059, 2.506, 7.639], [2.815, 0.906, 7.868], [6.194, 0.196, 11.805], [9.266, 8.374, 19.492], [9.649, 0.739, 18.471], [3.194, 3.146, 14.777], [8.454, 2.638, 16.948], [0.429, 5.89, 22.729], [3.735, 3.278, 17.526], [9.176, 4.762, 16.754], [0.511, 2.124, 19.16], [2.18, 8.555, 21.624], [7.428, 5.891, 22.729], [0.567, 8.458, 17.39], [0.213, 8.218, 14.592], [7.429, 7.144, 21.145], [0.526, 5.924, 16.81], [9.178, 8.554, 21.627], [10.002, 1.398, 14.151], [7.426, 4.42, 21.341], [5.675, 3.304, 21.631], [0.427, 9.67, 21.341], [9.176, 4.743, 23.156], [7.429, 0.639, 22.735], [7.426, 1.893, 21.153], [7.238, 8.956, 14.194], [0.428, 0.638, 22.735], [5.683, 9.992, 23.156], [2.178, 4.741, 23.158], [3.816, 1.964, 18.958], [2.234, 3.103, 19.622], [7.431, 9.672, 21.338], [5.567, 8.334, 19.376], [7.295, 6.581, 18.964], [9.182, 3.085, 19.552], [5.673, 1.936, 23.107], [7.254, 4.897, 17.67], [2.176, 7.184, 23.096], [0.423, 6.981, 18.981], [5.678, 7.186, 23.099], [3.927, 5.891, 22.727], [5.596, 9.224, 17.576], [3.924, 4.418, 21.339], [9.176, 9.99, 23.159], [9.18, 1.934, 23.107], [10.107, 1.618, 16.151], [8.487, 5.884, 15.435], [5.336, 4.522, 17.065], [2.175, 1.931, 23.11], [8.838, 9.488, 17.842], [5.675, 4.745, 23.153], [2.255, 9.802, 17.706], [5.786, 2.676, 19.206], [0.674, 2.963, 17.401], [2.176, 3.301, 21.634], [0.428, 7.143, 21.144], [3.928, 7.144, 21.144], [2.18, 9.989, 23.154], [9.182, 10.285, 16.083], [9.18, 7.184, 23.101], [7.099, 10.6, 18.118], [1.981, 5.829, 19.255], [0.428, 1.891, 21.152], [5.075, 8.381, 15.628], [5.412, 5.748, 18.995], [9.176, 3.303, 21.633], [3.654, 6.812, 19.088], [3.925, 1.892, 21.152], [5.681, 8.555, 21.625], [9.235, 5.883, 18.689], [3.93, 0.638, 22.734], [3.932, 9.671, 21.34], [1.995, 0.699, 19.011], [7.673, 2.038, 18.708], [0.428, 4.418, 21.342], [2.16, 8.434, 19.472], [1.423, 7.71, 12.8], [10.388, 3.644, 15.256], [5.204, 9.591, 13.319], [9.2, 9.668, 13.985], [5.149, 5.27, 11.372], [3.37, 3.362, 11.529], [2.252, 0.902, 13.933], [0.887, 7.407, 15.915], [2.072, 4.242, 16.297], [4.205, 0.207, 17.855], [9.43, 4.181, 12.587], [3.659, 8.16, 17.456], [1.505, 0.473, 16.161], [7.367, 8.0, 17.488], [10.259, 3.089, 13.566], [6.916, 6.875, 14.344], [9.912, 6.933, 12.396], [4.502, 1.05, 14.291], [5.214, 5.949, 15.511]]}, "notes_on_the_results": {"known_limit": "Where our DFT code holds a lanthanide's 4f shell in the core, it uses pslibrary's PAW files with an added f projector. That projector was set by agreement with VASP, so a repeat in VASP isn't wholly independent. "}, "run_times": ["melt and quench of 2 cells with the learned potential PET-MAD, 64 runs (164 atoms): 2,226 to 5,604 s each on 4 vCPUs (AMD EPYC, Intel Xeon).", "r²SCAN relaxation in our DFT code, 128 runs (164 atoms): 126 to 999 s each on 16 vCPUs (AMD EPYC, Intel Xeon).", "HSE06 single point in our DFT code, 4 runs (164 atoms): 630 to 1,630 s each on 16 vCPUs (AMD EPYC, Intel Xeon)."]}